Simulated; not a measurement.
{"formula": "AlHI", "space_group": "P-1", "property": "band gap", "method": {"name": "HSE06, without phonons or spin–orbit coupling, but for the values that name the coupling", "program": "dft", "known_error": "In our tests on 150 semiconductors to which it gave 1 to 4 eV, HSE06 missed the measured gap by 0.3 eV on average, and was up to about 1 eV too narrow in ionic ones."}, "notes": ["HSE06's band edges were sought on its k-mesh, at points where the ground state's bands lie at or near their edges, and where its own levels pointed to a narrower gap. So a place that symmetry doesn't fix is usually taken from those bands, and is only rough.", "The change that spin–orbit coupling makes to the gap is from HSE06 made self-consistent with it.", "Coordinates of k are in the reciprocal axes of the conventional cell."], "structure": {"cell": {"a": 4.469, "b": 5.699, "c": 6.522, "alpha": 103.58, "beta": 95.81, "gamma": 110.01}, "sites": [["Al", "2i", 0.1913, 0.3773, 0.007], ["H", "2i", 0.4433, 0.3437, 0.8401], ["I", "2i", 0.2789, 0.1344, 0.2862]], "relaxed_in": "r²SCAN+rVV10", "starting_structure": "a calculated one from the Alexandria database"}, "values": {"band_gap_eV": 2.92, "gap_type": "indirect", "valence_top_at": "zone-boundary point k = (0, 0.5, −0.5)", "conduction_bottom_at": "zone-boundary point k = (0, 0, 0.5)", "least_direct_gap_eV": 3.27, "least_direct_gap_at": "near k = (0.01, 0.33, −0.25)", "band_gap_with_spin_orbit_eV": 2.87, "least_direct_gap_with_spin_orbit_eV": 3.23}, "ground_state": {"method": "r²SCAN+rVV10", "program": "dft", "energy_above_hull_meV_per_atom": 71, "band_gap_eV": 2.51, "band_gap_with_spin_orbit_eV": 2.48, "magnetic_order": "none"}, "run_times": {"this_property": ["HSE06 single point with band energies, 2 runs (6 atoms): 8 s (36 k-points, bands at 3 k-points) and 9 s (60 k-points, bands at 6 k-points) on 16 vCPUs (Intel Xeon).", "HSE06+SOC single point with band energies (6 atoms, 36 k-points, bands at 3 k-points): 49 s on 16 vCPUs (Intel Xeon).", "Together these used 18 vCPU-minutes."]}}